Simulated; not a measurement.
{"formula": "Ni3GeP", "space_group": "Cm", "property": "electric field gradients and quadrupole couplings", "method": {"name": "r²SCAN", "program": "our DFT code", "known_error": "In our tests on 74 crystals, 83 quadrupole couplings of various elements lay typically 10% from the measured ones, and within 25% four times in five, though small ones can be far off."}, "notes": ["The gradients are for atoms at rest. Vzz is the tensor's principal value of largest size. A coupling is the size of eQVzz/h, for the isotope's tabulated quadrupole moment Q (Stone, IAEA, INDC(NDS)-0833, 2021). A site's number counts its element's sites in the structure's order."], "caution": "Some of these results are doubtful; see the notes after them.", "values": {"sites": {"Ni1": {"Vzz_1e21_V_per_m2": 3.18, "asymmetry": 0.76, "isotope": "61Ni", "quadrupole_coupling_size_MHz": 12.4, "highest_NQR_line_MHz": 6.8}, "Ni2": {"Vzz_1e21_V_per_m2": -2.68, "asymmetry": 0.52, "isotope": "61Ni", "quadrupole_coupling_size_MHz": 10.5, "highest_NQR_line_MHz": 5.48}, "Ni3": {"Vzz_1e21_V_per_m2": -2.66, "asymmetry": 0.45, "isotope": "61Ni", "quadrupole_coupling_size_MHz": 10.4, "highest_NQR_line_MHz": 5.38}, "Ni4": {"Vzz_1e21_V_per_m2": 2.02, "asymmetry": 0.15, "isotope": "61Ni", "quadrupole_coupling_size_MHz": 7.93, "highest_NQR_line_MHz": 3.98}, "Ni5": {"Vzz_1e21_V_per_m2": 2.6, "asymmetry": 0.94, "isotope": "61Ni", "quadrupole_coupling_size_MHz": 10.2, "highest_NQR_line_MHz": 5.8}, "Ni6": {"Vzz_1e21_V_per_m2": 2.1, "asymmetry": 0.68, "isotope": "61Ni", "quadrupole_coupling_size_MHz": 8.21, "highest_NQR_line_MHz": 4.41}, "Ge1": {"Vzz_1e21_V_per_m2": -4.75, "asymmetry": 0.66, "Vzz_axis": "at 26° to its shortest bond (to Ni)", "isotope": "73Ge", "quadrupole_coupling_size_MHz": 22.5, "highest_NQR_line_MHz": 3.62}, "Ge2": {"Vzz_1e21_V_per_m2": -6.18, "asymmetry": 0.4, "Vzz_axis": "at 32° to its shortest bond (to Ni)", "isotope": "73Ge", "quadrupole_coupling_size_MHz": 29.3, "highest_NQR_line_MHz": 4.82}, "P1": {"Vzz_1e21_V_per_m2": -2.13, "asymmetry": 0.69}, "P2": {"Vzz_1e21_V_per_m2": 3.0, "asymmetry": 0.5}}}, "structure": {"cell": {"a": 12, "b": 3.348, "c": 6.028, "beta": 94.73}, "sites": [["Ni", "2a", 0, 0, 0], ["Ni", "2a", 0.0218, 0, 0.4273], ["Ni", "2a", 0.207, 0, 0.2802], ["Ni", "2a", 0.3255, 0, 0.9232], ["Ni", "2a", 0.6574, 0, 0.8846], ["Ni", "2a", 0.8176, 0, 0.5887], ["Ge", "2a", 0.4694, 0, 0.6825], ["Ge", "2a", 0.8409, 0, 0.2015], ["P", "2a", 0.19, 0, 0.6465], ["P", "2a", 0.5767, 0, 0.2056]], "relaxed_in": "r²SCAN", "starting_structure": "a calculated one from the Alexandria database"}, "ground_state": {"method": "r²SCAN", "program": "our DFT code", "energy_above_hull_meV_per_atom": 88, "magnetic_order": "none"}, "notes_on_the_results": {"notes": ["By Löwdin's projections, Ge1's p orbital along the axis of Vzz holds 1.08 electrons, and the two across it 1.01 each on average; Ge2's p orbital along the axis of Vzz holds 1.12 electrons, and the two across it 1.00 each on average. These counts move charge from anions to cations, so they compare only between sites with like neighbours, and to about 0.03 electron. In our tests an imbalance of under 0.2 electron followed the gradient poorly.", "The gradient at Ni1, Ni2, Ni3, Ni4, Ni5 and Ni6 is less sure than the known error says. In our repeats of gradients over 0.3 × 10²¹ V/m² that passed our other checks, our DFT code's and VASP's sizes differed by over a quarter at 17 of 48 sites of Ni and 12 of 44 of Ir, against 4% of all others.", "At Ni1, Ni2, Ni3, Ni4, Ni5, Ni6, P1 and P2, a coarser mesh of k-points may change the gradient by up to a quarter, or by 0.04 × 10²¹ V/m² where it is small.", "Where the asymmetry is near 1, Vzz's sign and axis say little."]}, "run_times": {"this_property": ["Our DFT code, r²SCAN single point with electric field gradients, 2 runs (10 atoms): 2.0 min (1,536 k-points) and 4.7 min (3,430 k-points) on 16 vCPUs (Intel Xeon).", "Our DFT code, r²SCAN single point (10 atoms, 768 k-points): 28 s on 16 vCPUs (AMD EPYC).", "Together these used 1.9 vCPU-hours."]}}